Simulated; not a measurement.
{"film": "amorphous In–Zn oxide (In:Zn = 1:2)", "defect": "one Cl in place of an O", "method": "Plane-wave PAW DFT in our DFT code, at the one k-point (¼, ¼, ¼) and at the film's own fixed lattice. r²SCAN found the structures, with the middle of a smooth cutoff at 330 eV in the searches and then at 540 eV. HSE06, DD-PBE0 and HISS are single points at those structures, at 510 eV. DD-PBE0 has 1/ε∞ = 0.249 of exact exchange, by the film's calculated ε∞, and HISS is a double range-separated hybrid. An even number of electrons was relaxed without spin, and then tested for a lower magnetic state in r²SCAN, but not in the hybrids. \"HSE06, relaxed\" is no single point, but has each structure converged again in HSE06. At each charge DFT relaxed starting structures about the site. Where a first round of those gave a form of the wanted sort, with an even number of electrons, a learned potential proposed more. The lowest form of that sort was taken, which needn't be the lowest in the cell. Where hops were searched, it then settled, step by step, into any lower minimum that it reaches with its charge kept, either over less than 0.2 eV or, if that minimum is no hop away, by a way no higher than its lowest hop. The film wasn't annealed about it. At +1 it's the ion Cl⁻ at the chosen O's site, or within 2.5 Å of it. At −1, r²SCAN searched for a form that traps two further electrons on metals, of which one lies within 4.2 Å of that site or of the ion. Where there is none, or the level (+1/−1) lies over the conduction edge, it's a shallow donor as far as this search shows, and any such trap is at most metastable. Its starts had the ion at or beside its site, so that form and level are for an ion that has had no time to diffuse away. Parting into a neutral vacancy and a distant ion is often lower, and is estimated apart, where both were calculated. That adds the vacancy's formation energy to that of the added ion that is its cell's lowest in r²SCAN, with no interaction or barrier. Charge 0 wasn't searched, since all three traps of one electron that we tested gave it to the band in a larger cell. A formation energy has the Fermi level at the same method's conduction edge, counts Cl from ½Cl₂ and O from ½O₂ at rest, and has Kumagai and Oba's correction for a charge's images. A level (q/q′) is the Fermi level at which those charges' lowest forms tie. Unless they say otherwise, levels are counted from the same method's conduction edge in the perfect cell, with its atoms at rest, so a positive one is in the band. The valence edge is that cell's highest filled level, and a level under it means that the holes would rather be in the band. Two charges' forms may lie at different places, and what is calculated from both then includes the energy of that move. A site that has no such form, as one that traps nothing, has no value. Two sites that lead to one form count once. Each quantity is over the sites that have it in all the methods shown, if there are at least four, and a method that lacks over a fifth of its sites isn't shown. Any groups are by the metals about the defect's anion, or for a level or a filling about the O that was taken out.", "film's_making": "The film is modelled by 7 cubic, periodic and stoichiometric cells of 156 atoms, with no surface and no hydrogen of their own. A learned potential cooled each from a melt, at 10 K/ps from 1,900 to 700 K, at no pressure. 1 more of this film's cells was dropped for beginning to crystallise. r²SCAN relaxed the cells to zero pressure, though a cube keeps a shear stress of about 1 GPa, and aged them: it put a vacancy (neutral, and +2) or a proton at each O, or a hydride beside each metal atom, relaxed, undid that and relaxed again, and kept any form that was over 0.04 eV lower with no O–O or metal–metal bond. A wider search can still find lower ones. A sputtered or ALD film isn't made so, and its structure may differ.", "known_errors": {"levels": "At 30 sites of ten such defects in three compositions, r²SCAN's search was repeated with up to twice the starts and other random shakes. Of their 55 forms, 51 kept their energy within 0.05 eV. The other four differed by 0.3 to 0.5 eV (20 to 35% of r²SCAN's mean gap), two each way, so a search can miss a lower form. The two that fell were among the five traps beside F or Cl, so the level (+1/−1) may well be too high, there by 0.15 eV. In cells four times as large, relaxed again in r²SCAN at the lower cutoff and with no new search, 55 formation energies moved by 0.13 eV, and 39 levels by 0.12 (root mean squares; both about 9% of that gap). Those of charged added O, of two holes and of two trapped electrons moved by up to 0.5. At the same structures, 16 r²SCAN levels differed in VASP by 0.04 eV, and 47 formation energies by 0.08 (root mean squares; 3 and 6% of that gap). At 15 sites this defect's formation energy at +1 was higher there, by 0.13 eV (9%) on average, for a reason that we haven't traced. From each method's conduction edge, 27 two-electron levels of added O, and of N, F or Cl in an O's place, lay on average 0.60 eV higher in r²SCAN than in the RPA with G₀W₀'s edge, and 0.42 higher in HSE06 (20 and 14% of G₀W₀'s gap). DD-PBE0's and HISS's differed from the RPA's by 2 and 4% of it (root mean squares)."}, "lab_check": {"levels": "No energy or level of this defect in an amorphous film was compared with a measurement, so those and their trends with composition are unchecked. In crystals, the enthalpies of making ZnCl₂, GaCl₃ and InCl₃ from their metals' oxides and Cl₂, with O₂ given off, were compared with measured ones, at 298 K and with r²SCAN's harmonic modes. HSE06's were 0.06 eV off for each Cl (a root mean square; 25% of these small enthalpies), within our bar of 0.2 eV, r²SCAN's 28%, DD-PBE0's 24% and HISS's 9%. HSE06's changes between metals were off by 12% of the measured changes, within our bar of 50%. None has dispersion, which would lower these open crystals, so errors may cancel there. HSE06's gap of amorphous InGaZnO₄ is 21% under measured ones, and DD-PBE0's and HISS's are 8 to 9% over."}, "density_g/cm³": 6.17, "sites": "7 in 7 cells, each an O that was chosen at random, apart from its cell's others", "of_which_are_in_a_lower_form_of_their_cell,_to_which_the_defect_led,_and_needn't_be_typical": 1, "of_which_had_their_hops_searched,_and_so_could_settle_lower": 6, "mean_gap_eV": {"r²SCAN": 0.95, "HSE06": 2.05, "DD-PBE0": 2.73, "HISS": 2.95, "HSE06, relaxed": 2.11}, "sites_with_a_form_from_r²SCAN's_search,_by_charge": {"+1": 7, "−1": 7}, "sites_with_both_even_charges,_by_the_stablest_at_the_conduction_edge": {"r²SCAN": {"+1": 7}, "HSE06": {"+1": 7}, "HSE06, relaxed": {"+1": 7}}, "the level (+1/−1) from the conduction edge, in eV": {"sites": 7, "mean": {"r²SCAN": 1.06, "HSE06": 0.88, "DD-PBE0": 0.59, "HISS": 0.59, "HSE06, relaxed": 0.84}, "standard_deviation": {"HISS": 0.5}, "least": {"HSE06": 0.2, "DD-PBE0": -0.1, "HISS": -0.1}, "most": {"r²SCAN": 1.61, "HSE06": 1.52, "DD-PBE0": 1.23, "HISS": 1.31, "HSE06, relaxed": 1.48}, "note": "At 7 of the 7 the trap is shallow in r²SCAN, and a larger cell may not hold it."}, "the Fermi level at which the ion at charge +1 would take two electrons and part into a neutral vacancy and a distant ion, from the conduction edge, in eV": {"sites": 5, "mean": {"r²SCAN": 0.73, "HSE06": 0.53, "DD-PBE0": 0.23, "HISS": 0.24, "HSE06, relaxed": 0.5}, "standard_deviation": {"r²SCAN": 0.21, "HSE06": 0.19, "DD-PBE0": 0.19, "HISS": 0.2, "HSE06, relaxed": 0.19}, "least": {"r²SCAN": 0.53, "HSE06": 0.36, "DD-PBE0": 0.06, "HISS": -0.02, "HSE06, relaxed": 0.33}, "most": {"r²SCAN": 1.07, "HSE06": 0.83, "DD-PBE0": 0.53, "HISS": 0.52, "HSE06, relaxed": 0.8}, "note": "Those that have it needn't be typical. At 2 of the 5 the vacancy is shallow in r²SCAN."}, "the energy of filling the same site's vacancy from ½Cl₂, from charge 0 to +1, with electrons at the conduction edge, in eV": {"sites": 5, "mean": {"r²SCAN": -2.14, "HSE06": -1.62, "DD-PBE0": -1.34, "HISS": -1.63, "HSE06, relaxed": -1.58}, "standard_deviation": {"r²SCAN": 0.46, "HSE06": 0.42, "DD-PBE0": 0.41, "HISS": 0.37, "HSE06, relaxed": 0.42}, "least": {"r²SCAN": -2.93, "HSE06": -2.32, "DD-PBE0": -2.03, "HISS": -2.25, "HSE06, relaxed": -2.28}, "most": {"r²SCAN": -1.82, "HSE06": -1.29, "DD-PBE0": -1.01, "HISS": -1.34, "HSE06, relaxed": -1.24}, "note": "Those that have it needn't be typical."}, "the energy of filling the same site's vacancy from ½Cl₂, from charge +2 to +1, with electrons at the conduction edge, in eV": {"sites": 5, "mean": {"r²SCAN": -2.09, "HSE06": -1.96, "DD-PBE0": -2.28, "HISS": -2.63, "HSE06, relaxed": -1.98}, "standard_deviation": {"r²SCAN": 1.02, "HSE06": 0.97, "DD-PBE0": 0.98, "HISS": 0.92, "HSE06, relaxed": 0.95}, "least": {"r²SCAN": -3.62, "HSE06": -3.42, "DD-PBE0": -3.75, "HISS": -4.0, "HSE06, relaxed": -3.4}, "most": {"r²SCAN": -1.05, "HSE06": -1.05, "DD-PBE0": -1.38, "HISS": -1.71, "HSE06, relaxed": -1.09}, "note": "Those that have it needn't be typical."}}